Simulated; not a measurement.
{"formula": "NaSr2AlP3", "space_group": "C2/m", "property": "band gap", "method": {"name": "HSE06, without phonons or spin–orbit coupling, but for the values that name the coupling", "program": "dft"}, "notes": ["Coordinates of k are in the reciprocal axes of the conventional cell."], "values": {"band_gap_eV": 0.98, "gap_type": "direct", "valence_top_at": "zone-boundary point k = (1, 0, 0)", "conduction_bottom_at": "zone-boundary point k = (1, 0, 0)", "least_direct_gap_eV": 0.98, "band_gap_with_spin_orbit_eV": 0.97}, "structure": {"cell": {"a": 13.441, "b": 9.062, "c": 11.541, "beta": 107}, "sites": [["Na", "4g", 0, 0.1967, 0], ["Na", "4i", 0.146, 0, 0.2347], ["Sr", "4e", 0.25, 0.25, 0], ["Sr", "4f", 0.25, 0.25, 0.5], ["Sr", "8j", 0.0297, 0.278, 0.6859], ["Al", "4i", 0.1973, 0, 0.7329], ["Al", "4i", 0.4094, 0, 0.8827], ["P", "4i", 0.0868, 0, 0.5123], ["P", "4i", 0.0896, 0, 0.8618], ["P", "4i", 0.4107, 0, 0.0942], ["P", "4i", 0.4126, 0, 0.4868], ["P", "8j", 0.1839, 0.2959, 0.2279]], "relaxed_in": "r²SCAN", "starting_structure": "a calculated one from the Materials Project"}, "ground_state": {"method": "r²SCAN", "program": "dft", "energy_above_hull_meV_per_atom": 0, "band_gap_eV": 0.56, "magnetic_order": "none"}, "notes_on_the_results": {"notes": ["The gap with spin–orbit coupling is HSE06's, less the 0.01 eV that the coupling takes from the gap in r²SCAN on this structure."], "on_the_method": {"known_error": "In our tests on 27 semiconductors to which it gave under 1 eV, HSE06 missed the measured gap by 0.2 eV on average."}}, "run_times": {"this_property": ["HSE06 single point with band energies (28 atoms, 18 k-points, bands at 4 k-points): 29 s on 32 vCPUs (AMD EPYC).", "r²SCAN+SOC single point with band energies (28 atoms, 30 k-points, with a search for the band edges over many further k-points): 37 s on 16 vCPUs (AMD EPYC).", "Together these used 25 vCPU-minutes.", "Of these, the runs added for a study of the band edges with spin–orbit coupling (methods run: r²SCAN+SOC) used 9.9 vCPU-minutes.", "A calculation may also rest on runs that weren't added for it."]}}